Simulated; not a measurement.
{"formula": "Cu2ZnGeTe3S", "space_group": "Cm", "property": "point defect", "of": {"defect": "Zn vacancy"}, "method": {"name": "HSE06 supercell at one k-point, with the atoms held where r²SCAN+rVV10 left them after a search in PBEsol, and corrected for its size", "program": "VASP 6.6.1, with our DFT code for the band gap and the permittivities, and pydefect 0.10.1 for the correction", "known_error": "This sort of defect wasn't checked systematically, but donors' levels deeper than 0.1 eV were 0.3 eV from measured ones on average, and anion vacancies' 0.5 eV; those tests had no host whose gap r²SCAN closes."}, "notes": ["Charges from +2 to −2 were calculated, in a supercell of 48 atoms whose images lie 10.9 Å apart. There, at one mean-value k-point, away from Γ, VASP relaxed 15 defect structures with PBEsol, and then, with r²SCAN+rVV10, the best at each charge that the defect held. A relaxation stops, often at its first step in the second functional, once it is predicted to gain under 4 meV more in the first or 8 meV in the second, and that gain is counted. One that runs out of steps may have up to 50 meV left. The size correction (after Kumagai and Oba) uses a static permittivity of 10.8 to 11.8 by axis, from our DFT code's perturbation theory with r²SCAN. That functional gives this crystal next to no gap, so the permittivity is a rough one, from a coarse k-mesh that avoids the points of high symmetry, and with the response to a field in HSE06.", "The remaining notes are on the crystal's structure and ground state.", "r²SCAN+rVV10 puts Cu's and Ag's filled d levels too high, so such a compound's gap is typically 0.6 to 1.1 eV too narrow, and can close."], "caution": "Some of these results are doubtful; see the notes after them.", "structure": {"cell": {"a": 8.185, "b": 8.263, "c": 7.051, "beta": 124.96}, "sites": [["Cu", "4b", 0, 0.2235, 0], ["Zn", "2a", 0.4655, 0, 0.4591], ["Ge", "2a", 0.0059, 0, 0.4673], ["Te", "2a", 0.613, 0, 0.2034], ["Te", "4b", 0.1221, 0.2503, 0.7407], ["S", "2a", 0.112, 0, 0.2246]], "relaxed_in": "r²SCAN+rVV10", "starting_structure": "a calculated one from the Open Quantum Materials Database"}, "values": {"host_band_gap_eV": 0.49, "stable_charges": [0, -1, -2], "further_charges_may_be_stable": true, "transition_levels": [{"charges": "0/-1", "above_valence_band_eV": null, "below_conduction_band_eV": null}, {"charges": "-1/-2", "above_valence_band_eV": null, "below_conduction_band_eV": null}]}, "ground_state": {"method": "r²SCAN+rVV10", "program": "our DFT code", "energy_above_hull_meV_per_atom": 61, "magnetic_order": "none"}, "notes_on_the_results": {"notes": ["VASP then ran HSE06 on two of the defect's structures and on the perfect cell, with the atoms held. Those are the states that were stable in r²SCAN or might become so, and the hybrid hasn't tested any other charge. The valence-band top is the perfect cell's highest level, moved by r²SCAN's step from its k-point to the true top, and the gap of 0.5 eV is HSE06's by our DFT code. Spin–orbit coupling is left out, and may narrow that gap by up to a few tenths of an eV.", "A carrier is widely spread in the hybrid. In so small a cell its exchange with itself and the size correction then make its level too deep, so that isn't settled. In our tests such acceptors came out 0.15 to 0.35 eV deeper than measured.", "As the Fermi level rises through the gap, the defect's charge goes from 0 to −1, then −2. (0/−1) isn't settled: at a charge of 0, a further hole may well be held like the one before it, but this method can't show by how much. (−1/−2) isn't settled, and came out 0.36 eV above the valence-band top and 0.13 eV below the conduction-band bottom. It isn't known whether the defect can turn positive.", "Counting from the valence-band top, the study from r²SCAN+rVV10's energies, in the same gap, has (0/−1) shallow, about 0.046 eV from the valence-band top by a hydrogen-like model; (−1/−2) shallow, about 0.18 eV from the valence-band top by a hydrogen-like model.", "At a charge of −2, its nearest S (at first 2.37 Å away) moves by under 0.05 Å on average, and its 3 nearest Te (at first 2.63 to 2.68 Å away) move about 0.2 Å inwards. At a charge of −1, with one unpaired electron, its nearest S (at first 2.37 Å away) moves by under 0.05 Å on average, and its 3 nearest Te (at first 2.63 to 2.68 Å away) move about 0.2 Å inwards.", "At a charge of −1 a carrier has a wide orbital, which in so small a cell gains up to 0.11 eV too much by exchange with itself, so it may be bound that much less.", "At a charge of 0 or above, the vacancy's holes can bond the anions around it in many ways. So further starting structures brought those anions together, or moved one towards the empty site. The most promising new structures, if any, were also relaxed in r²SCAN+rVV10, and count where it finds them clearly lower. A still lower one isn't ruled out. That near the conduction-band bottom, and at so high a charge, (−1/−2) may not lie in the gap at all, given the error of the correction for the cell's size.", "In r²SCAN+rVV10 the crystal's bands meet or nearly do, so its step to the valence-band top is rough."]}, "run_times": {"this_property": ["Our DFT code, r²SCAN single point, 2 runs (8 atoms): 25 s (60 k-points) and 35 s (200 k-points) on 4 vCPUs (Intel Xeon).", "Our DFT code, r²SCAN single point with band energies, 4 runs (8 atoms): from 14 s (100 k-points, bands at 4 k-points) to 1.8 min (128 k-points, bands at 1,053 k-points) on 4 vCPUs (Intel Xeon), summing to 3.5 min.", "Our DFT code, HSE06 single point with band energies, 2 runs (8 atoms, 75 k-points): 76 s (bands at 5 k-points) and 1.9 min (bands at 3 k-points) on 16 vCPUs (AMD EPYC).", "Our DFT code, HSE06 single point (8 atoms, 75 k-points): 72 s on 16 vCPUs (AMD EPYC).", "Our DFT code, r²SCAN DFPT permittivity and Born charges with their ground state, stopped by an error (8 atoms, 45 k-points): 2.5 min on 16 vCPUs (AMD EPYC).", "Our DFT code, HSE06 DFPT permittivity and Born charges with their ground state (8 atoms, 45 k-points): 14 min on 16 vCPUs (AMD EPYC).", "Our DFT code, r²SCAN DFPT Γ-point phonons with their ground state (8 atoms, 45 k-points): 30 min on 4 vCPUs (AMD EPYC 9R45).", "pydefect, finite-size charge corrections, 9 runs: 2 to 3 s each on 4 vCPUs, summing to 19 s.", "Its runs, timed or not, include those on the perfect crystal, and the semilocal search for the defect's structures."]}}